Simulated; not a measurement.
{"material": "amorphous Y₀.₇Hf₀.₃O₁.₆₅ on InGaAs₂", "family": "amorphous insulators on silicon, germanium and other cubic channels", "design": {"channel": "InGaAs2", "host": "Y", "guest": "Hf", "share": 0.3, "nitrogen": 0}, "what": "one periodic stack of amorphous Y₀.₇Hf₀.₃O₁.₆₅ and InGaAs₂(001), with two interfaces", "formula": "Ga24Hf15In24Y36As40O96", "method": "A stack is periodic, with two abrupt interfaces on InGaAs₂(001), and has no native oxide, interlayer, hydrogen or fixed charge. Both of the channel's faces end in Ga and In. The insulator has just enough extra anions to take the electrons of the faces' cut bonds. The channel is an unstrained, ordered cell of eight atoms, and not a random alloy. The insulator was melted and quenched between the faces by the learned potential PET-MAD, with every mass set to 25 u, under restraints that keep the channel whole, its back bonds free of anions, the anions apart and the film unpolarised. Then r²SCAN relaxed it for up to about eight steps at one k-point, with the channel's inner planes held, and lined up the two sides by the potentials at their atoms. The insulator's edges are medians over 6 cells of the glass alone, which PET-MAD quenched and r²SCAN relaxed. They are from PBE0 with 1/ε∞ of exact exchange, in one snapshot of PET-MAD's zero-point and 300 K vibrations. The channel's edges are HSE06's at r²SCAN's lattice, with the valence edge raised as spin–orbit coupling raises r²SCAN's. The code is our DFT code, but for the channel's lattice and spin–orbit shift and the glass's ε∞, which are VASP's.", "check_against_measurements": {"summary": "This method failed its check, against internal photoemission from one group on 12 channels and photoemission from seven groups on silicon. Between channels, a change in the insulator's conduction edge over the channel's valence edge was 0.68 eV off (root mean square), where 0.5 was allowed and predicting no change gives 0.70. A change of insulator was 0.69 eV off for electrons, against 0.64, and 0.87 for holes, against 0.92. Without silica, both were about twice as far off as predicting no change. Against internal photoemission, the conduction edges of insulators other than silica lay 0.5 eV too low on silicon, on average, and 0.5 eV too high on germanium. Barriers for holes were 0.7 eV too high on average, and Al₂O₃'s and HfO₂'s on silicon 0.9 to 2.3 eV too high. Nine of the alloy channels weren't compared, SiGe among them. The channel's gap, which the barrier for electrons subtracts, is unchecked, as are the density, the permittivity and the bonds.", "properties": {}}, "caveats": ["The potential feels no long-range field, and it sets where the ions near the interface end up, and so the interface's dipole. Melting eight pairs again in r²SCAN moved their mean barriers by up to 0.7 eV, and the standard errors leave that out.", "A stack has a gap if r²SCAN gives it over 0.3 eV at its one k-point. The others are averaged in, and the mean is unsound if they are the majority.", "By our own rule, a cell is partly crystallised if its cations' strongest Bragg peak is over half a perfect crystal's. Glassy ones have 0.15 to 0.4 of it, and some lie between.", "The hybrid's gaps of these glasses can miss those of real films by about 2 eV either way. Silica's is 9.9 eV against a measured 8.9 (Afanas'ev and Stesmans, 2000)."], "this_stack": {"electron_barrier_ev": 2.884, "hole_barrier_ev": 2.486, "r2scan_gap_at_one_k_point_ev": 1.576}, "mean_of_all_stacks": {"electron_barrier_ev": 2.789, "hole_barrier_ev": 2.582, "percent_with_a_gap": 100.0}, "partly_crystallised": false, "strongest_bragg_peak_of_the_cations": 0.217, "mean_atom_of_the_channel_faces": {"bonds_to_insulator_anions": 2.0, "bonds_to_insulator_cations": 0.0, "bonds_along_the_face": 0.0, "share_with_under_four_bonds": 0.0}, "largest_force_left_ev_angstrom": 0.181, "quench_ps": 13.8, "structure_from_learned_potential": {"lattice_angstrom": [[11.782, 0.0, 0.0], [0.0, 11.782, 0.0], [0.0, 0.0, 32.037]], "sites_fractional": [["Ga", 0.9782, 0.9963, 0.4647], ["In", 0.2893, 0.2654, 0.4586], ["Ga", 0.9923, 0.4965, 0.4511], ["In", 0.2833, 0.7725, 0.471], ["Ga", 0.4897, 0.0021, 0.4673], ["In", 0.7969, 0.2823, 0.4662], ["Ga", 0.4798, 0.4939, 0.4489], ["In", 0.7119, 0.7055, 0.4656], ["As", 0.1198, 0.3642, 0.4148], ["As", 0.3935, 0.1205, 0.412], ["As", 0.1126, 0.8691, 0.423], ["As", 0.3763, 0.6402, 0.4116], ["As", 0.6179, 0.3618, 0.4166], ["As", 0.885, 0.1295, 0.4153], ["As", 0.6098, 0.8692, 0.4221], ["As", 0.8757, 0.6316, 0.4127], ["Ga", 0.0015, 0.2475, 0.3671], ["In", 0.2433, 0.995, 0.371], ["Ga", 0.0008, 0.7536, 0.3696], ["In", 0.2467, 0.5003, 0.3682], ["Ga", 0.5041, 0.2472, 0.367], ["In", 0.7457, 0.996, 0.3712], ["Ga", 0.5016, 0.7543, 0.3679], ["In", 0.7451, 0.4958, 0.3686], ["As", 0.1151, 0.125, 0.3218], ["As", 0.385, 0.375, 0.3218], ["As", 0.1151, 0.625, 0.3218], ["As", 0.385, 0.875, 0.3218], ["As", 0.6151, 0.125, 0.3218], ["As", 0.885, 0.375, 0.3218], ["As", 0.6151, 0.625, 0.3218], ["As", 0.885, 0.875, 0.3218], ["Ga", 0.0, 0.0, 0.2758], ["In", 0.25, 0.25, 0.2758], ["Ga", 0.0, 0.5, 0.2758], ["In", 0.25, 0.75, 0.2758], ["Ga", 0.5, 0.0, 0.2758], ["In", 0.75, 0.25, 0.2758], ["Ga", 0.5, 0.5, 0.2758], ["In", 0.75, 0.75, 0.2758], ["As", 0.1151, 0.375, 0.2298], ["As", 0.385, 0.125, 0.2298], ["As", 0.1151, 0.875, 0.2298], ["As", 0.385, 0.625, 0.2298], ["As", 0.6151, 0.375, 0.2298], ["As", 0.885, 0.125, 0.2298], ["As", 0.6151, 0.875, 0.2298], ["As", 0.885, 0.625, 0.2298], ["Ga", 0.0, 0.25, 0.1839], ["In", 0.25, 0.0, 0.1839], ["Ga", 0.0, 0.75, 0.1839], ["In", 0.25, 0.5, 0.1839], ["Ga", 0.5, 0.25, 0.1839], ["In", 0.75, 0.0, 0.1839], ["Ga", 0.5, 0.75, 0.1839], ["In", 0.75, 0.5, 0.1839], ["As", 0.1151, 0.125, 0.1379], ["As", 0.385, 0.375, 0.1379], ["As", 0.1151, 0.625, 0.1379], ["As", 0.385, 0.875, 0.1379], ["As", 0.6151, 0.125, 0.1379], ["As", 0.885, 0.375, 0.1379], ["As", 0.6151, 0.625, 0.1379], ["As", 0.885, 0.875, 0.1379], ["Ga", 0.9933, 0.0055, 0.093], ["In", 0.2457, 0.2573, 0.0906], ["Ga", 0.0055, 0.4992, 0.0918], ["In", 0.259, 0.7419, 0.0923], ["Ga", 0.5009, 0.9997, 0.0917], ["In", 0.756, 0.2434, 0.092], ["Ga", 0.5007, 0.5011, 0.0906], ["In", 0.7523, 0.7485, 0.0917], ["As", 0.1212, 0.3885, 0.0413], ["As", 0.3891, 0.1357, 0.0468], ["As", 0.1253, 0.8857, 0.0528], ["As", 0.3854, 0.6215, 0.04], ["As", 0.6293, 0.3798, 0.0464], ["As", 0.8797, 0.116, 0.0418], ["As", 0.6157, 0.8687, 0.0457], ["As", 0.8916, 0.6263, 0.0453], ["Ga", 0.0074, 0.2461, 0.0018], ["In", 0.2792, 0.9824, 0.0066], ["Ga", 0.0125, 0.7688, 0.0084], ["In", 0.2182, 0.5502, 0.9898], ["Ga", 0.5083, 0.2606, 0.0018], ["In", 0.7038, 0.0199, 0.9972], ["Ga", 0.5024, 0.7504, 0.9952], ["In", 0.8041, 0.455, 0.0022], ["O", 0.9334, 0.7798, 0.6953], ["O", 0.4345, 0.0724, 0.7907], ["O", 0.7033, 0.9959, 0.9334], ["O", 0.562, 0.6805, 0.9469], ["O", 0.4186, 0.8798, 0.983], ["Y", 0.766, 0.9184, 0.7896], ["O", 0.4413, 0.6931, 0.8004], ["O", 0.3239, 0.1864, 0.5143], ["O", 0.1863, 0.3876, 0.8604], ["O", 0.1477, 0.3127, 0.7641], ["O", 0.1471, 0.0178, 0.665], ["Y", 0.1296, 0.3715, 0.6095], ["O", 0.5771, 0.0849, 0.5047], ["Y", 0.8317, 0.4307, 0.7919], ["O", 0.4825, 0.8996, 0.7389], ["O", 0.3272, 0.1774, 0.7128], ["Y", 0.294, 0.1212, 0.6395], ["O", 0.5336, 0.3822, 0.5534], ["O", 0.2796, 0.4817, 0.5841], ["Y", 0.319, 0.3521, 0.7485], ["O", 0.8579, 0.5315, 0.7355], ["O", 0.6416, 0.8225, 0.8262], ["O", 0.5993, 0.1613, 0.7185], ["Y", 0.3882, 0.9114, 0.9175], ["Hf", 0.7893, 0.1374, 0.7219], ["O", 0.6432, 0.8932, 0.5671], ["Y", 0.9206, 0.5565, 0.5396], ["O", 0.1913, 0.4345, 0.6714], ["O", 0.1004, 0.6784, 0.9726], ["O", 0.2688, 0.5241, 0.9303], ["O", 0.6447, 0.5925, 0.8565], ["O", 0.4648, 0.0151, 0.8695], ["O", 0.7767, 0.4526, 0.5639], ["Y", 0.3562, 0.6367, 0.8776], ["O", 0.1697, 0.8689, 0.5643], ["Hf", 0.955, 0.6725, 0.7529], ["Y", 0.9858, 0.1093, 0.641], ["Hf", 0.3931, 0.1521, 0.8437], ["O", 0.6151, 0.114, 0.5932], ["O", 0.0665, 0.5912, 0.7131], ["O", 0.969, 0.4942, 0.9021], ["Hf", 0.6344, 0.5123, 0.5391], ["Y", 0.4502, 0.4592, 0.6131], ["O", 0.874, 0.9278, 0.5009], ["O", 0.778, 0.1949, 0.6603], ["O", 0.22, 0.9671, 0.9454], ["O", 0.7508, 0.658, 0.5268], ["O", 0.1505, 0.147, 0.5873], ["Y", 0.478, 0.2008, 0.5513], ["Hf", 0.0717, 0.5294, 0.854], ["O", 0.9042, 0.3334, 0.9727], ["Y", 0.4528, 0.8874, 0.8138], ["O", 0.2175, 0.6035, 0.836], ["O", 0.466, 0.043, 0.6623], ["Y", 0.9677, 0.6355, 0.6431], ["Y", 0.5688, 0.3893, 0.8322], ["O", 0.4166, 0.2685, 0.6211], ["O", 0.7453, 0.0997, 0.7829], ["O", 0.8647, 0.2858, 0.7477], ["Y", 0.2609, 0.7006, 0.7807], ["O", 0.0325, 0.1295, 0.7945], ["O", 0.2734, 0.8563, 0.8239], ["O", 0.9721, 0.3575, 0.8308], ["O", 0.6174, 0.6835, 0.7145], ["O", 0.9432, 0.0754, 0.7078], ["Hf", 0.2399, 0.5905, 0.6863], ["O", 0.4654, 0.474, 0.8831], ["Y", 0.8689, 0.9539, 0.9012], ["Y", 0.8087, 0.3475, 0.6181], ["O", 0.3057, 0.1793, 0.9079], ["Y", 0.5836, 0.2099, 0.6527], ["Y", 0.4626, 0.7716, 0.685], ["Hf", 0.5261, 0.9533, 0.6086], ["Hf", 0.1151, 0.2609, 0.8268], ["Hf", 0.1498, 0.1087, 0.9123], ["O", 0.5738, 0.6001, 0.5854], ["O", 0.8891, 0.455, 0.6614], ["O", 0.5859, 0.5699, 0.4816], ["Hf", 0.6453, 0.1679, 0.9126], ["O", 0.0242, 0.5158, 0.5932], ["O", 0.2812, 0.7562, 0.7127], ["O", 0.6911, 0.3237, 0.9277], ["O", 0.3911, 0.6028, 0.6561], ["O", 0.2769, 0.7632, 0.9167], ["O", 0.9685, 0.5751, 0.8064], ["Hf", 0.0178, 0.199, 0.5439], ["O", 0.7503, 0.9546, 0.7198], ["O", 0.4556, 0.3653, 0.9644], ["O", 0.2199, 0.1192, 0.8399], ["O", 0.4109, 0.8286, 0.6194], ["O", 0.8036, 0.1456, 0.8895], ["O", 0.3894, 0.0446, 0.5827], ["O", 0.3595, 0.4242, 0.4772], ["Hf", 0.462, 0.0668, 0.7286], ["Y", 0.2718, 0.7312, 0.5907], ["Y", 0.7106, 0.7348, 0.5924], ["O", 0.0478, 0.698, 0.8849], ["O", 0.365, 0.9252, 0.4912], ["O", 0.0733, 0.2527, 0.6726], ["Y", 0.0128, 0.4002, 0.7097], ["O", 0.9085, 0.0246, 0.5837], ["O", 0.9607, 0.2635, 0.598], ["Y", 0.1239, 0.8589, 0.7018], ["O", 0.6292, 0.847, 0.6506], ["O", 0.8919, 0.9681, 0.8339], ["O", 0.4048, 0.3062, 0.8071], ["O", 0.963, 0.8358, 0.9571], ["O", 0.0758, 0.7823, 0.7716], ["Y", 0.743, 0.0409, 0.5413], ["O", 0.9091, 0.7304, 0.5837], ["O", 0.4748, 0.7873, 0.8792], ["O", 0.7939, 0.7481, 0.7602], ["O", 0.5255, 0.2352, 0.8742], ["O", 0.5895, 0.1491, 0.9737], ["O", 0.152, 0.7028, 0.6439], ["O", 0.0714, 0.0579, 0.5084], ["O", 0.174, 0.977, 0.75], ["O", 0.746, 0.3337, 0.8413], ["O", 0.8758, 0.4326, 0.4831], ["Y", 0.115, 0.1364, 0.7295], ["Y", 0.1128, 0.9515, 0.8128], ["Y", 0.2493, 0.0241, 0.5367], ["O", 0.8489, 0.1948, 0.5206], ["Y", 0.333, 0.364, 0.91], ["O", 0.0293, 0.1993, 0.8818], ["Hf", 0.12, 0.8115, 0.9216], ["O", 0.2991, 0.5339, 0.7426], ["O", 0.6273, 0.397, 0.6507], ["O", 0.2845, 0.6737, 0.5244], ["O", 0.7645, 0.5402, 0.9473], ["O", 0.0978, 0.1656, 0.9667], ["Hf", 0.6372, 0.7377, 0.8844], ["Y", 0.9869, 0.8822, 0.5549], ["Y", 0.867, 0.1665, 0.8237], ["Y", 0.8734, 0.3348, 0.9022], ["Y", 0.6151, 0.6582, 0.7851], ["Hf", 0.7524, 0.7986, 0.6967], ["O", 0.7962, 0.7791, 0.8987], ["O", 0.1058, 0.3374, 0.534], ["O", 0.0708, 0.9556, 0.8892], ["O", 0.6436, 0.4767, 0.7739], ["Y", 0.588, 0.4832, 0.9365], ["O", 0.0649, 0.5707, 0.4948], ["Y", 0.7114, 0.5192, 0.6944], ["Y", 0.9052, 0.6514, 0.929], ["Y", 0.2253, 0.4949, 0.5196], ["O", 0.7745, 0.6621, 0.6533]]}, "structure_after_r2scan": {"lattice_angstrom": [[11.782, 0.0, 0.0], [0.0, 11.782, 0.0], [0.0, 0.0, 32.037]], "sites_fractional": [["Ga", 0.9715, 0.9922, 0.4612], ["In", 0.2786, 0.265, 0.4585], ["Ga", 0.9859, 0.4944, 0.4451], ["In", 0.2756, 0.7674, 0.4723], ["Ga", 0.4804, 0.0016, 0.4658], ["In", 0.7873, 0.2807, 0.4646], ["Ga", 0.4669, 0.4929, 0.4475], ["In", 0.6998, 0.7028, 0.4622], ["As", 0.1149, 0.3603, 0.4123], ["As", 0.3863, 0.1221, 0.4112], ["As", 0.1082, 0.8641, 0.4222], ["As", 0.3686, 0.6421, 0.4105], ["As", 0.6089, 0.3599, 0.4167], ["As", 0.88, 0.1301, 0.4137], ["As", 0.6027, 0.8689, 0.4203], ["As", 0.868, 0.6344, 0.4102], ["Ga", 0.9976, 0.2444, 0.3659], ["In", 0.2402, 0.9918, 0.3713], ["Ga", 0.9986, 0.7517, 0.3687], ["In", 0.2441, 0.4975, 0.3679], ["Ga", 0.5001, 0.2448, 0.3667], ["In", 0.7429, 0.9936, 0.3711], ["Ga", 0.4987, 0.7521, 0.3673], ["In", 0.7404, 0.4918, 0.3687], ["As", 0.1151, 0.125, 0.3218], ["As", 0.385, 0.375, 0.3218], ["As", 0.1151, 0.625, 0.3218], ["As", 0.385, 0.875, 0.3218], ["As", 0.6151, 0.125, 0.3218], ["As", 0.885, 0.375, 0.3218], ["As", 0.6151, 0.625, 0.3218], ["As", 0.885, 0.875, 0.3218], ["Ga", 0.0, 0.0, 0.2758], ["In", 0.25, 0.25, 0.2758], ["Ga", 0.0, 0.5, 0.2758], ["In", 0.25, 0.75, 0.2758], ["Ga", 0.5, 0.0, 0.2758], ["In", 0.75, 0.25, 0.2758], ["Ga", 0.5, 0.5, 0.2758], ["In", 0.75, 0.75, 0.2758], ["As", 0.1151, 0.375, 0.2298], ["As", 0.385, 0.125, 0.2298], ["As", 0.1151, 0.875, 0.2298], ["As", 0.385, 0.625, 0.2298], ["As", 0.6151, 0.375, 0.2298], ["As", 0.885, 0.125, 0.2298], ["As", 0.6151, 0.875, 0.2298], ["As", 0.885, 0.625, 0.2298], ["Ga", 0.0, 0.25, 0.1839], ["In", 0.25, 0.0, 0.1839], ["Ga", 0.0, 0.75, 0.1839], ["In", 0.25, 0.5, 0.1839], ["Ga", 0.5, 0.25, 0.1839], ["In", 0.75, 0.0, 0.1839], ["Ga", 0.5, 0.75, 0.1839], ["In", 0.75, 0.5, 0.1839], ["As", 0.1151, 0.125, 0.1379], ["As", 0.385, 0.375, 0.1379], ["As", 0.1151, 0.625, 0.1379], ["As", 0.385, 0.875, 0.1379], ["As", 0.6151, 0.125, 0.1379], ["As", 0.885, 0.375, 0.1379], ["As", 0.6151, 0.625, 0.1379], ["As", 0.885, 0.875, 0.1379], ["Ga", 0.9953, 0.004, 0.0929], ["In", 0.2468, 0.2557, 0.0902], ["Ga", 0.0083, 0.4958, 0.092], ["In", 0.2558, 0.7451, 0.0908], ["Ga", 0.4988, 0.0005, 0.0915], ["In", 0.7563, 0.2433, 0.092], ["Ga", 0.502, 0.5004, 0.091], ["In", 0.7553, 0.7446, 0.0919], ["As", 0.122, 0.3851, 0.04], ["As", 0.3857, 0.1313, 0.0451], ["As", 0.1165, 0.8831, 0.0498], ["As", 0.3902, 0.6217, 0.0408], ["As", 0.6287, 0.3794, 0.0475], ["As", 0.8844, 0.1174, 0.0421], ["As", 0.6185, 0.8708, 0.0476], ["As", 0.8922, 0.6174, 0.0464], ["Ga", 0.0098, 0.2427, 0.9985], ["In", 0.2687, 0.9823, 0.0032], ["Ga", 0.0052, 0.7562, 0.0066], ["In", 0.2241, 0.5484, 0.991], ["Ga", 0.5092, 0.2599, 0.0033], ["In", 0.7105, 0.0205, 0.0002], ["Ga", 0.5038, 0.7588, 0.998], ["In", 0.8047, 0.4481, 0.002], ["O", 0.9283, 0.7572, 0.6926], ["O", 0.4274, 0.0542, 0.789], ["O", 0.7057, 0.9938, 0.9368], ["O", 0.5452, 0.7151, 0.943], ["O", 0.4073, 0.8779, 0.9861], ["Y", 0.7575, 0.9008, 0.7868], ["O", 0.4175, 0.6756, 0.7872], ["O", 0.3203, 0.1805, 0.5119], ["O", 0.1769, 0.3769, 0.8628], ["O", 0.1572, 0.2959, 0.7644], ["O", 0.144, 0.0092, 0.6614], ["Y", 0.1165, 0.3663, 0.604], ["O", 0.5705, 0.0821, 0.5026], ["Y", 0.8229, 0.42, 0.7886], ["O", 0.4778, 0.8833, 0.734], ["O", 0.3258, 0.1613, 0.7115], ["Y", 0.2892, 0.1158, 0.6378], ["O", 0.5287, 0.377, 0.5506], ["O", 0.2731, 0.4511, 0.5805], ["Y", 0.3311, 0.3225, 0.7499], ["O", 0.8596, 0.5157, 0.729], ["O", 0.6245, 0.7983, 0.8197], ["O", 0.5937, 0.1503, 0.7176], ["Y", 0.3907, 0.867, 0.9183], ["Hf", 0.7869, 0.1251, 0.718], ["O", 0.6368, 0.8906, 0.5641], ["Y", 0.9097, 0.5582, 0.5313], ["O", 0.106, 0.4841, 0.6572], ["O", 0.1162, 0.6837, 0.9752], ["O", 0.2637, 0.5117, 0.9312], ["O", 0.6474, 0.5708, 0.8722], ["O", 0.4388, 0.9789, 0.8678], ["O", 0.7709, 0.4509, 0.5586], ["Y", 0.3318, 0.6065, 0.8728], ["O", 0.1627, 0.8638, 0.5586], ["Hf", 0.9459, 0.6614, 0.7517], ["Y", 0.9904, 0.1064, 0.6369], ["Hf", 0.3889, 0.1276, 0.8452], ["O", 0.6107, 0.112, 0.5911], ["O", 0.0903, 0.5833, 0.7303], ["O", 0.9418, 0.4866, 0.8983], ["Hf", 0.6256, 0.5093, 0.5361], ["Y", 0.4419, 0.4516, 0.6096], ["O", 0.8652, 0.9269, 0.4973], ["O", 0.7686, 0.187, 0.6578], ["O", 0.2211, 0.9509, 0.9409], ["O", 0.739, 0.6561, 0.5229], ["O", 0.1424, 0.139, 0.5841], ["Y", 0.4712, 0.1966, 0.55], ["Hf", 0.0509, 0.5147, 0.851], ["O", 0.9014, 0.3265, 0.97], ["Y", 0.4314, 0.864, 0.8092], ["O", 0.1961, 0.5824, 0.8287], ["O", 0.4635, 0.0369, 0.6602], ["Y", 0.9687, 0.6228, 0.6329], ["Y", 0.571, 0.3639, 0.836], ["O", 0.4115, 0.2615, 0.62], ["O", 0.7418, 0.0818, 0.7784], ["O", 0.8585, 0.2733, 0.7439], ["Y", 0.2285, 0.6928, 0.7768], ["O", 0.027, 0.1229, 0.7921], ["O", 0.2512, 0.8379, 0.8175], ["O", 0.9747, 0.3563, 0.8267], ["O", 0.6079, 0.6634, 0.7062], ["O", 0.9434, 0.0702, 0.7026], ["Hf", 0.2265, 0.5844, 0.6828], ["O", 0.4543, 0.4548, 0.8812], ["Y", 0.8634, 0.9471, 0.8995], ["Y", 0.7916, 0.328, 0.609], ["O", 0.3037, 0.1671, 0.906], ["Y", 0.5755, 0.2023, 0.6521], ["Y", 0.4529, 0.7594, 0.6803], ["Hf", 0.5214, 0.9495, 0.6069], ["Hf", 0.1141, 0.2517, 0.8256], ["Hf", 0.1482, 0.0925, 0.9087], ["O", 0.5674, 0.5954, 0.583], ["O", 0.8746, 0.4387, 0.6521], ["O", 0.575, 0.569, 0.479], ["Hf", 0.6509, 0.161, 0.9156], ["O", 0.0308, 0.5194, 0.5784], ["O", 0.2682, 0.7403, 0.7094], ["O", 0.6901, 0.3259, 0.9213], ["O", 0.3617, 0.6075, 0.6435], ["O", 0.264, 0.7406, 0.9111], ["O", 0.9387, 0.5726, 0.807], ["Hf", 0.007, 0.1886, 0.5406], ["O", 0.7523, 0.9402, 0.7155], ["O", 0.458, 0.3572, 0.963], ["O", 0.2121, 0.1049, 0.8398], ["O", 0.4027, 0.8297, 0.6174], ["O", 0.802, 0.1329, 0.8881], ["O", 0.3837, 0.0408, 0.5806], ["O", 0.3454, 0.4252, 0.4755], ["Hf", 0.4595, 0.0512, 0.7272], ["Y", 0.2639, 0.7302, 0.5905], ["Y", 0.7037, 0.7312, 0.5882], ["O", 0.0386, 0.6814, 0.8843], ["O", 0.3581, 0.9214, 0.4893], ["O", 0.0903, 0.2513, 0.6687], ["Y", 0.0016, 0.3957, 0.7041], ["O", 0.9074, 0.0248, 0.5795], ["O", 0.955, 0.2591, 0.5951], ["Y", 0.1086, 0.8527, 0.6975], ["O", 0.6231, 0.8374, 0.6469], ["O", 0.8822, 0.9572, 0.8311], ["O", 0.4065, 0.2858, 0.8114], ["O", 0.9491, 0.8113, 0.9542], ["O", 0.0467, 0.7867, 0.7708], ["Y", 0.734, 0.036, 0.5381], ["O", 0.9019, 0.7266, 0.5775], ["O", 0.4528, 0.7497, 0.8684], ["O", 0.7768, 0.7311, 0.7549], ["O", 0.5327, 0.1972, 0.8738], ["O", 0.604, 0.1553, 0.9777], ["O", 0.1345, 0.7133, 0.6416], ["O", 0.0646, 0.0521, 0.5046], ["O", 0.165, 0.9669, 0.7469], ["O", 0.7516, 0.3111, 0.837], ["O", 0.8685, 0.4314, 0.4768], ["Y", 0.1131, 0.1292, 0.7277], ["Y", 0.0958, 0.9433, 0.8101], ["Y", 0.2423, 0.0214, 0.5349], ["O", 0.836, 0.1955, 0.5198], ["Y", 0.3262, 0.3495, 0.9121], ["O", 0.0241, 0.187, 0.8791], ["Hf", 0.1111, 0.7953, 0.9207], ["O", 0.3159, 0.4782, 0.718], ["O", 0.6199, 0.3881, 0.6449], ["O", 0.2777, 0.6657, 0.5249], ["O", 0.7459, 0.5542, 0.9561], ["O", 0.0972, 0.1568, 0.9632], ["Hf", 0.6194, 0.7288, 0.8808], ["Y", 0.9811, 0.8789, 0.5504], ["Y", 0.8595, 0.152, 0.8201], ["Y", 0.8784, 0.3156, 0.8989], ["Y", 0.5939, 0.6451, 0.7754], ["Hf", 0.7477, 0.7844, 0.6926], ["O", 0.7774, 0.7832, 0.8917], ["O", 0.095, 0.3237, 0.5275], ["O", 0.0598, 0.9422, 0.8885], ["O", 0.6362, 0.4677, 0.7814], ["Y", 0.5874, 0.4799, 0.9333], ["O", 0.0575, 0.571, 0.4878], ["Y", 0.7167, 0.5087, 0.6834], ["Y", 0.8741, 0.6476, 0.9208], ["Y", 0.2075, 0.4913, 0.5187], ["O", 0.774, 0.6549, 0.6467]]}, "definitions": "The barrier for holes is the channel's valence edge less the insulator's, and that for electrons is the insulator's conduction edge less the channel's. By our own rule, the glass's valence edge passes over one filled level for every 20 anions, which in oxides usually puts it 0.2 to 0.7 eV under the highest, and with nitrogen can put it further. Its conduction edge passes over up to as many empty levels that are spread over fewer than ten atoms.", "run_times": ["r²SCAN and HSE06 on the channel's crystal in our DFT code (8 atoms): 279 s on 16 vCPUs (AMD EPYC).", "melt, quench and vibrations of the glass with PET-MAD, 6 runs (98 atoms): 1,055 to 2,148 s each on 4 vCPUs (AMD EPYC, Intel Xeon).", "r²SCAN relaxation of the glass in our DFT code, 6 runs (98 atoms): 150 to 453 s each on 16 vCPUs (AMD EPYC, Intel Xeon).", "levels of the glass in our DFT code, once with HSE06 and twice with dielectric-dependent PBE0, 6 runs (98 atoms): 297 to 705 s each on 16 vCPUs (AMD EPYC, Intel Xeon).", "melt and quench of the insulator on the channel with PET-MAD, 10 runs (235 atoms): 661 to 1,618 s each on 16 vCPUs (AMD EPYC, Intel Xeon).", "r²SCAN relaxation of the stack in our DFT code, 10 runs (235 atoms): 363 to 950 s each on 16 vCPUs (AMD EPYC, Intel Xeon)."]}